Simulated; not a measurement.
{"formula": "Na3AlCr2S6", "space_group": "C2/m", "property": "magnetocrystalline anisotropy and orbital moments", "method": {"name": "r²SCAN with spin–orbit coupling, in the projected form, by second variation", "program": "dft", "known_error": "On insulators with first-row d³ or high-spin d⁵ ions in our tests, it missed the measured anisotropy by up to 0.35 meV per magnetic atom. On eight of those in the DFT code, second variation missed by up to 0.13 meV, which was half of that crystal's measured value, and gave the wrong sign for one with a tiny anisotropy. r²SCAN has no unique form for spins that can tilt. On 60 random magnets with small cells, in the DFT code but with older PAW data and coarser k-meshes, the spin–orbit part in its multicollinear form, which we trust less, differed from the projected form's by a median of 21%, and had the other sign for 6. In the projected form, second variation came within 10% of self-consistent runs for 56 of the 58 of those that had both."}, "notes": ["These values belong to the calculated collinear order, which may well not be the real one, and another order would have others.", "The anisotropy is for 0 K, and includes the dipolar energy. We haven't tested the orbital moments against measurements.", "An element's sites are numbered as they come in the structure.", "The remaining notes are on the crystal's structure and ground state.", "r²SCAN can choose the wrong magnetic order, or give one to a crystal that really has none."], "caution": "Some of these results are doubtful; see the notes after them.", "values": {"anisotropy_constant_MJ_per_m3": 0.0002, "anisotropy_energy_meV_per_magnetic_atom": 0.0001, "hard_axis": "[103]", "direction_is_clear_of_the_known_error": false, "spin_magnetisation_T": 0.33, "orbital_moments_μB": {"spins along a": {"Cr": -0.017}, "spins along b": {"Cr": -0.017}}}, "structure": {"cell": {"a": 6.179, "b": 10.702, "c": 6.798, "beta": 107.63}, "sites": [["Na", "2a", 0, 0, 0], ["Na", "4g", 0, 0.3322, 0], ["Al", "2d", 0, 0.5, 0.5], ["Cr", "4h", 0, 0.1666, 0.5], ["S", "4i", 0.2346, 0, 0.7012], ["S", "8j", 0.2332, 0.3337, 0.7009]], "relaxed_in": "r²SCAN", "starting_structure": "a calculated one from the Alexandria database"}, "ground_state": {"method": "r²SCAN", "program": "dft", "energy_above_hull_meV_per_atom": 10, "magnetic_order": "ferromagnetic", "kind_of_order_is_decided_in_this_method": false}, "notes_on_the_results": {"notes": ["Spin–orbit coupling is added to the collinear state by second variation. In r²SCAN the spin moments within atomic spheres are Al 0.04, Cr 2.79, S1 −0.04, S2 −0.04 μB. Without spin–orbit coupling, and on a rough k-mesh, the gap is about 2.1 eV.", "The easiest direction comes out as a. Spins along b cost 0.0001 meV per magnetic atom more, and along [103], the hardest, 0.0238. The barrier between the first two is K = 0.0002 MJ/m³, to within about 0.0014 from the k-points and their smearing. K is too near its error, so which direction is easier isn't settled.", "In meV per magnetic atom, the energy along b less that along a is made of +0.0001 from spin–orbit coupling in second variation and +0.0000 from the dipolar fields between the atoms (without a sample's shape). Half the change in each element's spin–orbit energy is Na +0.0000, Al +0.0000, Cr +0.0001, S +0.0000. That splits what two elements cause together equally between them, and would add up to the first part if second order were exact.", "Orbital moments are means over a site's atoms, projected on orthogonalised (Löwdin) atomic orbitals, in second variation, and positive where parallel to the atom's spin.", "The anisotropy field 2|K|/M would be 0.0015 T and the hardness 0.05, but no field, magnetic hardness or energy product is given as a value, since K's sign isn't settled.", "The dipolar part is summed over the spin density of the run without spin–orbit coupling. It leaves out each atom's field on itself, taking an atom to be all the points that lie nearest to it.", "In its projected form, r²SCAN sees the spin density only along the direction that is being tested, so a tilt of the spins away from that direction has no exchange field.", "The finest k-mesh has 360 points, with a smearing of 0.05 eV. The directions are compared by their free energies at that smearing. The PAW data and the cutoff, of 528 eV, are the defaults of the DFT code.", "The remaining notes are on the crystal's structure and ground state.", "The magnetic order is undecided, since the lowest states are too close to rank with confidence.", "The gap depends on the order: in r²SCAN and on the same k-points, another state, with opposed spins and no net moment, has a gap that is 0.09 eV wider.", "Without a U, the gap in r²SCAN of a compound with moments on an open d shell can be several times too narrow."]}, "run_times": {"this_property": ["r²SCAN single point (12 atoms, 45 k-points, spin-polarised): 12 s on 4 vCPUs (Intel Xeon).", "NumPy and SciPy, dipolar sum over the spin density: 7 s on 4 vCPUs (Intel Xeon).", "r²SCAN single point with force-theorem magnetic anisotropy, continued from the converged state (12 atoms, 45 k-points, 360-point k-mesh for the non-self-consistent bands, spin-polarised): 87 s on 4 vCPUs (Intel Xeon).", "Together these used 7.1 vCPU-minutes."]}}